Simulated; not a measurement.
{"material": "Al(001) on TiSi₂(010) (C54 structure)", "family": "metal films on silicides and a germanide", "design": {"metal": "Al(001)", "substrate": "TiSi2(010)"}, "interface": "Al(001) on TiSi₂(010) (C54 structure)", "metal_structure": "fcc", "model": "A clean film on a clean face, at 0 K. It is strained to a common cell with at least six of its atoms to a layer, and never to a smaller one or a multiple of that, even where the two lattices match, so it usually meets the face at many different sites. The work of adhesion is the work to part them, or twice the metal's surface energy if that is less. The contact angle follows from it by the Young–Dupré equation.", "method": "r²SCAN+rVV10 with PAW at 450 eV, in the DFT code. The learned potential PET-MAD searched for the face's reconstruction and the film's placing, and DFT relaxed the lowest that it found, with the ceramic's lower half held and the film's outer layers rigid. There is no dipole correction. Each material's crystal and surface energy, and an insulator's band edges, were calculated once beforehand, and aren't among this design's timed runs.", "check_against_measurements": {"summary": "No measurement of wetting was found for these crystals, so the values are unchecked. On insulating oxides and halides, the same method's changes were 0.73 J/m² off, against 0.84 for predicting none.", "properties": {}}, "caution": "Some of these results are doubtful; see the notes after them.", "work_of_adhesion_J_per_m2": 2.37, "work_to_part_J_per_m2": 2.37, "work_to_part_before_sides_relax_J_per_m2": 3.0, "work_to_part_by_PET_MAD_J_per_m2": 2.17, "given_back_as_sides_relax_J_per_m2": {"film": 0.5, "ceramic": 0.14}, "contact_angle_degrees": 13, "metal_surface_energy_J_per_m2": 1.2, "ceramic_surface_energy_mean_of_both_faces_J_per_m2": 2.17, "first_layer_above_highest_ceramic_atom_angstrom": 1.41, "first_layer_to_nearest_ceramic_atom": {"Al–Si": {"least_angstrom": 2.44, "mean_angstrom": 2.57, "film_atoms": 15, "film_atoms_near_the_least": 15, "near_means_within_angstrom": 0.35}, "Al–Ti": {"least_angstrom": 2.65, "mean_angstrom": 2.83, "film_atoms": 15, "film_atoms_near_the_least": 14, "near_means_within_angstrom": 0.35}}, "in_the_top_angstrom_of_a_cell_of_the_bare_face": "1 Si and 1 Ti", "area_angstrom2": 121.9, "film_principal_strains": [0.0147, 0.006], "angle_as_laid_between_film_shortest_in_plane_bond_and_face_shortest_repeat_degrees": 0.0, "k_mesh": [3, 2, 1], "crystals": ["TiSi₂ is indexed in Fddd, with a = 4.771 Å, b = 8.210 Å, c = 8.514 Å, as DFT relaxed it. It started from the Crystallography Open Database's entry 1532210, which PET-MAD relaxed first."], "structure_relaxed_by_PET_MAD": {"cell_angstrom": [[0.0, 8.514, 0.0], [-14.312, 0.0, 0.0], [0.0, 0.0, 26.085]], "elements": ["Si", "Si", "Si", "Si", "Si", "Si", "Ti", "Ti", "Ti", "Ti", "Ti", "Ti", "Si", "Si", "Si", "Si", "Si", "Si", "Si", "Si", "Si", "Si", "Si", "Si", "Ti", "Ti", "Ti", "Ti", "Ti", "Ti", "Si", "Si", "Si", "Si", "Si", "Si", "Si", "Si", "Si", "Si", "Si", "Si", "Ti", "Ti", "Ti", "Ti", "Ti", "Ti", "Si", "Si", "Si", "Si", "Si", "Si", "Si", "Si", "Si", "Si", "Si", "Si", "Ti", "Ti", "Ti", "Ti", "Ti", "Ti", "Si", "Si", "Si", "Si", "Si", "Si", "Al", "Al", "Al", "Al", "Al", "Al", "Al", "Al", "Al", "Al", "Al", "Al", "Al", "Al", "Al", "Al", "Al", "Al", "Al", "Al", "Al", "Al", "Al", "Al", "Al", "Al", "Al", "Al", "Al", "Al", "Al", "Al", "Al", "Al", "Al", "Al", "Al", "Al", "Al", "Al", "Al", "Al", "Al", "Al", "Al", "Al", "Al", "Al", "Al", "Al", "Al", "Al", "Al", "Al", "Al", "Al", "Al", "Al", "Al", "Al"], "positions_angstrom": [[-6.954, 8.292, 5.5], [-9.339, 4.036, 5.5], [-2.183, 8.292, 5.5], [-4.568, 4.036, 5.5], [-11.724, 8.292, 5.5], [-14.11, 4.036, 5.5], [-10.771, 2.076, 6.058], [-13.157, 6.332, 6.058], [-6.001, 2.076, 6.058], [-8.386, 6.332, 6.058], [-1.23, 2.076, 6.058], [-3.615, 6.332, 6.058], [-9.482, 0.004, 6.697], [-11.867, 4.261, 6.697], [-4.711, 0.004, 6.697], [-7.096, 4.261, 6.697], [-14.252, 0.004, 6.697], [-2.326, 4.261, 6.697], [-8.389, 2.168, 7.199], [-10.774, 6.425, 7.199], [-3.618, 2.168, 7.199], [-6.004, 6.425, 7.199], [-13.16, 2.168, 7.199], [-1.233, 6.425, 7.199], [-7.184, 0.022, 8.166], [-9.569, 4.279, 8.166], [-2.413, 0.022, 8.166], [-4.798, 4.279, 8.166], [-11.954, 0.022, 8.166], [-0.028, 4.279, 8.166], [-10.734, 2.128, 8.786], [-13.119, 6.386, 8.786], [-5.963, 2.128, 8.786], [-8.349, 6.386, 8.786], [-1.193, 2.128, 8.786], [-3.578, 6.386, 8.786], [-9.556, 0.008, 9.365], [-11.947, 4.258, 9.361], [-4.792, -0.003, 9.361], [-7.18, 4.261, 9.342], [-0.015, 0.013, 9.367], [-2.405, 4.257, 9.351], [-8.367, 2.14, 10.098], [-10.751, 6.398, 10.074], [-3.594, 2.129, 10.072], [-5.986, 6.394, 10.088], [-13.135, 2.139, 10.117], [-1.208, 6.396, 10.054], [-7.194, 0.007, 10.998], [-9.551, 4.272, 10.988], [-2.401, 0.002, 10.978], [-4.785, 4.266, 10.95], [-11.941, 0.007, 10.993], [-0.027, 4.256, 10.972], [-10.749, 2.14, 11.33], [-13.137, 6.372, 11.283], [-5.972, 2.128, 11.313], [-8.369, 6.398, 11.394], [-1.206, 2.125, 11.37], [-3.615, 6.397, 11.322], [-9.576, 8.55, 12.207], [-11.908, 4.266, 12.188], [-4.833, 8.495, 12.221], [-7.17, 4.232, 12.121], [0.014, 8.519, 12.238], [-2.415, 4.271, 12.187], [-8.335, 2.133, 12.805], [-10.724, 6.373, 12.707], [-3.64, 2.177, 12.654], [-6.053, 6.386, 12.762], [-13.12, 2.15, 12.819], [-1.198, 6.361, 12.622], [-15.532, 10.527, 14.04], [-11.963, 8.523, 13.818], [-10.584, 10.678, 14.037], [-5.998, 10.733, 13.985], [-17.941, 9.132, 14.572], [-15.47, 7.796, 14.688], [-13.182, 6.279, 13.867], [-9.528, 7.315, 14.729], [-7.257, 8.425, 13.85], [-17.91, 6.524, 13.935], [-15.433, 13.166, 14.6], [-12.599, 12.459, 14.737], [-9.365, 13.022, 13.947], [-6.719, 13.282, 14.681], [-18.223, 12.48, 14.503], [-16.83, 11.562, 16.606], [-14.081, 11.493, 16.599], [-11.005, 11.555, 16.641], [-8.216, 11.594, 16.488], [-5.366, 11.564, 16.58], [-16.751, 8.763, 16.811], [-13.846, 8.74, 16.6], [-11.076, 8.761, 16.495], [-8.144, 8.776, 16.579], [-5.37, 8.759, 16.573], [-16.777, 5.938, 16.574], [-13.932, 5.911, 16.537], [-11.101, 5.869, 16.515], [-8.202, 5.895, 16.619], [-5.237, 5.949, 16.525], [-15.347, 10.167, 18.59], [-12.485, 10.167, 18.59], [-9.622, 10.167, 18.59], [-6.76, 10.167, 18.59], [-18.21, 10.167, 18.59], [-15.347, 7.329, 18.59], [-12.485, 7.329, 18.59], [-9.622, 7.329, 18.59], [-6.76, 7.329, 18.59], [-18.21, 7.329, 18.59], [-15.347, 13.005, 18.59], [-12.485, 13.005, 18.59], [-9.622, 13.005, 18.59], [-6.76, 13.005, 18.59], [-18.21, 13.005, 18.59], [-16.778, 11.586, 20.585], [-13.916, 11.586, 20.585], [-11.054, 11.586, 20.585], [-8.191, 11.586, 20.585], [-5.329, 11.586, 20.585], [-16.778, 8.748, 20.585], [-13.916, 8.748, 20.585], [-11.054, 8.748, 20.585], [-8.191, 8.748, 20.585], [-5.329, 8.748, 20.585], [-16.778, 5.91, 20.585], [-13.916, 5.91, 20.585], [-11.054, 5.91, 20.585], [-8.191, 5.91, 20.585], [-5.329, 5.91, 20.585]]}, "structure_relaxed_by_DFT": {"cell_angstrom": [[0.0, 8.514, 0.0], [-14.312, 0.0, 0.0], [0.0, 0.0, 26.085]], "elements": ["Si", "Si", "Si", "Si", "Si", "Si", "Ti", "Ti", "Ti", "Ti", "Ti", "Ti", "Si", "Si", "Si", "Si", "Si", "Si", "Si", "Si", "Si", "Si", "Si", "Si", "Ti", "Ti", "Ti", "Ti", "Ti", "Ti", "Si", "Si", "Si", "Si", "Si", "Si", "Si", "Si", "Si", "Si", "Si", "Si", "Ti", "Ti", "Ti", "Ti", "Ti", "Ti", "Si", "Si", "Si", "Si", "Si", "Si", "Si", "Si", "Si", "Si", "Si", "Si", "Ti", "Ti", "Ti", "Ti", "Ti", "Ti", "Si", "Si", "Si", "Si", "Si", "Si", "Al", "Al", "Al", "Al", "Al", "Al", "Al", "Al", "Al", "Al", "Al", "Al", "Al", "Al", "Al", "Al", "Al", "Al", "Al", "Al", "Al", "Al", "Al", "Al", "Al", "Al", "Al", "Al", "Al", "Al", "Al", "Al", "Al", "Al", "Al", "Al", "Al", "Al", "Al", "Al", "Al", "Al", "Al", "Al", "Al", "Al", "Al", "Al", "Al", "Al", "Al", "Al", "Al", "Al", "Al", "Al", "Al", "Al", "Al", "Al"], "positions_angstrom": [[-6.954, 8.292, 5.5], [-9.339, 4.036, 5.5], [-2.183, 8.292, 5.5], [-4.568, 4.036, 5.5], [-11.724, 8.292, 5.5], [-14.11, 4.036, 5.5], [-10.771, 2.076, 6.058], [-13.157, 6.332, 6.058], [-6.001, 2.076, 6.058], [-8.386, 6.332, 6.058], [-1.23, 2.076, 6.058], [-3.615, 6.332, 6.058], [-9.482, 0.004, 6.697], [-11.867, 4.261, 6.697], [-4.711, 0.004, 6.697], [-7.096, 4.261, 6.697], [-14.252, 0.004, 6.697], [-2.326, 4.261, 6.697], [-8.389, 2.168, 7.199], [-10.774, 6.425, 7.199], [-3.618, 2.168, 7.199], [-6.004, 6.425, 7.199], [-13.16, 2.168, 7.199], [-1.233, 6.425, 7.199], [-7.184, 0.022, 8.166], [-9.569, 4.279, 8.166], [-2.413, 0.022, 8.166], [-4.798, 4.279, 8.166], [-11.954, 0.022, 8.166], [-0.028, 4.279, 8.166], [-10.734, 2.128, 8.786], [-13.119, 6.386, 8.786], [-5.963, 2.128, 8.786], [-8.349, 6.386, 8.786], [-1.193, 2.128, 8.786], [-3.578, 6.386, 8.786], [-9.549, 0.01, 9.411], [-11.937, 4.26, 9.39], [-4.789, -0.003, 9.397], [-7.173, 4.268, 9.378], [-0.007, 0.015, 9.401], [-2.396, 4.259, 9.38], [-8.36, 2.143, 10.119], [-10.747, 6.401, 10.085], [-3.587, 2.129, 10.071], [-5.98, 6.391, 10.108], [-13.128, 2.138, 10.131], [-1.205, 6.393, 10.058], [-7.187, -0.0, 10.962], [-9.542, 4.288, 10.946], [-2.393, 0.006, 10.932], [-4.772, 4.269, 10.905], [-11.933, 0.012, 10.98], [-0.02, 4.262, 10.925], [-10.745, 2.152, 11.361], [-13.151, 6.384, 11.295], [-5.96, 2.128, 11.335], [-8.36, 6.397, 11.477], [-1.204, 2.13, 11.402], [-3.604, 6.4, 11.355], [-9.567, 8.56, 12.206], [-11.904, 4.288, 12.165], [-4.811, 8.509, 12.207], [-7.153, 4.238, 12.114], [0.01, 8.532, 12.223], [-2.401, 4.278, 12.164], [-8.337, 2.151, 12.859], [-10.754, 6.413, 12.746], [-3.626, 2.194, 12.668], [-6.057, 6.397, 12.816], [-13.11, 2.165, 12.856], [-1.215, 6.381, 12.653], [-15.494, 10.519, 14.062], [-12.016, 8.551, 13.881], [-10.57, 10.665, 14.063], [-5.982, 10.714, 13.98], [-17.939, 9.199, 14.589], [-15.438, 7.759, 14.719], [-13.182, 6.278, 13.854], [-9.546, 7.364, 14.743], [-7.25, 8.421, 13.857], [-17.927, 6.557, 13.962], [-15.434, 13.17, 14.584], [-12.568, 12.464, 14.709], [-9.363, 13.025, 13.854], [-6.726, 13.238, 14.687], [-18.212, 12.506, 14.478], [-16.814, 11.528, 16.539], [-14.041, 11.514, 16.572], [-11.022, 11.585, 16.612], [-8.22, 11.563, 16.41], [-5.348, 11.581, 16.549], [-16.755, 8.742, 16.796], [-13.821, 8.769, 16.541], [-11.052, 8.783, 16.496], [-8.162, 8.783, 16.545], [-5.407, 8.769, 16.496], [-16.798, 5.907, 16.546], [-13.949, 5.917, 16.514], [-11.105, 5.886, 16.47], [-8.202, 5.88, 16.585], [-5.283, 5.952, 16.505], [-15.348, 10.162, 18.56], [-12.486, 10.162, 18.56], [-9.624, 10.162, 18.56], [-6.761, 10.162, 18.56], [-18.211, 10.162, 18.56], [-15.348, 7.324, 18.56], [-12.486, 7.324, 18.56], [-9.624, 7.324, 18.56], [-6.761, 7.324, 18.56], [-18.211, 7.324, 18.56], [-15.348, 13.0, 18.56], [-12.486, 13.0, 18.56], [-9.624, 13.0, 18.56], [-6.761, 13.0, 18.56], [-18.211, 13.0, 18.56], [-16.78, 11.581, 20.555], [-13.917, 11.581, 20.555], [-11.055, 11.581, 20.555], [-8.193, 11.581, 20.555], [-5.33, 11.581, 20.555], [-16.78, 8.743, 20.555], [-13.917, 8.743, 20.555], [-11.055, 8.743, 20.555], [-8.193, 8.743, 20.555], [-5.33, 8.743, 20.555], [-16.78, 5.905, 20.555], [-13.917, 5.905, 20.555], [-11.055, 5.905, 20.555], [-8.193, 5.905, 20.555], [-5.33, 5.905, 20.555]]}, "notes_on_the_results": {"warnings": ["The first layer's atoms have moved sideways against one another by 0.8 Å in rms, so that layer has turned or rearranged under the rest of the film, and the results are for that structure. In PET-MAD this placing takes 2.17 J/m² to part, against a median of 2.15 for all 16."]}, "run_times": ["search of a film's placings with PET-MAD (132 atoms): 181 s on 16 vCPUs (AMD EPYC).", "r²SCAN+rVV10 relaxation of a slab, 6 runs (60 to 132 atoms): 33 to 400 s each on 16 vCPUs (AMD EPYC)."]}